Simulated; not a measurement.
{"formula": "BiF4", "space_group": "I4_1/amd", "property": "orbital make-up of the electronic states", "method": {"name": "r²SCAN, with Löwdin's projections of the states", "program": "our DFT code", "known_error": "In our tests on 61 crystals, our DFT code and VASP agreed within 0.05 eV on a centre and 1 point on a share nine times in ten, but another choice of orbitals often changes a share by 10 to 60% of itself, and typically moves a centre by 0.1 eV, or by 0.3 for an early metal's d and 0.7 for a metal's p."}, "notes": ["Our DFT code projects the states on free atoms' orbitals, made orthogonal by Löwdin's method, and our own script averages over energy, so counts and shares are approximate.", "A shell's centre is the mean energy of the middle 80% of its filled states, over all its element's atoms, and its marks are the means around their 10% and 90% points. Its count includes its share of the bonds, so a formally empty shell has one too.", "What a shell has below the lowest energy that is counted, as in the 2s bands of N, O and F, is left out, so its count can be short.", "Energies are from the Fermi level, and states are counted down to −12 eV, or −17 for Bi 6s. A shell may have gaps between its marks, so its centre is a mean and needn't be a level. Weight in a distant band can pull a mark far out, and the centre too.", "Densities of states are of both spins, and are converged to about 5%, except beside narrow peaks and in dips. Those at the Fermi level are averaged over about 0.1 eV, so beside a steep edge they take in its tail.", "The rest of the states lies in shells that aren't named, such as most elements' outer s, or in no orbital, as between the atoms.", "These states are calculated without spin–orbit coupling, which would split Bi 6p."], "caution": "The crystal's structure or ground state is in some doubt; see the notes after the results.", "structure": {"origin_choice": 2, "cell": {"a": 6.933, "c": 5.93}, "sites": [["Bi", "4a", 0, 0.75, 0.125], ["F", "16h", 0, 0.0592, 0.1904]], "relaxed_in": "r²SCAN", "starting_structure": "a calculated one from the Alexandria database"}, "values": {"filled_shells": {"Bi 6s": {"electrons_per_atom": 1.5, "centre_eV": -8.34, "lower_mark_eV": -10.4, "upper_mark_eV": -0.5}, "Bi 6p": {"electrons_per_atom": 0.9, "centre_eV": -5.11, "lower_mark_eV": -5.7, "upper_mark_eV": -4.2}, "F 2p": {"electrons_per_atom": 5.5, "centre_eV": -3.39, "lower_mark_eV": -5.5, "upper_mark_eV": -2.1}}, "states_at_the_fermi_level_per_eV_per_atom": 0.12, "mean_states_per_eV_per_atom_in_ranges_from_the_fermi_level": {"−1.5 to 0 eV": 0.13, "−0.3 to 0 eV": 0.17, "0 to 0.3 eV": 0.2, "0 to 1.5 eV": 0.13}, "shares_at_the_fermi_level_percent": {"F 2p": 65, "Bi 6s": 32, "Bi 6p": 1, "the rest": 2}, "states_at_the_fermi_level_per_eV_per_atom_of_its_element": {"Bi 6s": 0.19, "Bi 6p": 0.007, "F 2p": 0.094}}, "ground_state": {"method": "r²SCAN", "program": "our DFT code", "energy_above_hull_meV_per_atom": 64, "magnetic_order": "none"}, "notes_on_the_results": {"notes": ["Within 1.5 eV of the Fermi level the density of states, per eV and atom and averaged over about 0.1 eV, is highest (0.46) at +0.40 eV. It stays above half of that from +0.18 to +0.62 eV. Within 1.5 eV of the Fermi level it is lowest (0.000) at the upper end of that range.", "The remaining notes are on the crystal's structure and ground state.", "Learned potentials relaxed some other structures of this formula and put them higher, and DFT didn't calculate them, so one may still be lower.", "The ground state's bands, in r²SCAN, touch or overlap only slightly, and that functional can close a real gap."]}, "run_times": {"this_property": ["Our DFT code, r²SCAN single point with density of states (10 atoms, 8×8×8 k-mesh, 15×15×15 k-mesh for the density of states): 14 s on 16 vCPUs (AMD EPYC)."]}}